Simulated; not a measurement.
{"formula": "Ga4SiO8", "space_group": "C2/m", "property": "phonon spectrum", "method": {"name": "harmonic phonons by finite displacements in r²SCAN", "program": "The DFT code for the forces and phonopy 4.13 for the interpolation, with our own scripts for the force constants and sums", "known_error": "In our tests of r²SCAN on insulators without moments, the highest optical frequency at Γ, without any longitudinal shift, was typically 1.3% from the measured one (91 crystals) and the entropy at 298 K 1.2% (62), with nine in ten within about 6 and 4%, but one soft polar mode was 30% too low."}, "notes": ["The force constants are from frozen waves at 14 distinct wavevectors, on a superlattice that is at least 11 Å across.", "The LO–TO splitting is from Born charges and ε∞ found by perturbation theory with r²SCAN.", "The optical frequencies at Γ are without the shift of the longitudinal modes.", "The sums over the modes are given whether or not the crystal survives to each temperature, and leave out anharmonicity and thermal expansion.", "An instability between the calculated wavevectors could be missed, as could a weak one to a uniform strain.", "The Debye temperature is that of a Debye spectrum with the same mean frequency, and can lie far from the usual one, which rests on the sound waves.", "The dispersion's lines are in the reciprocal axes of the conventional cell, and run from Γ up to the wave that doubles the primitive cell. A point with * is interpolated, which is least sure for the lowest branches, and can make a real mode imaginary. At ζ = 0 the longitudinal modes have their shift for that direction.", "Wavevectors q are in the reciprocal axes of the conventional cell.", "The remaining notes are on the crystal's structure and ground state.", "The gap in r²SCAN is typically 20 to 30% too narrow, by our tests."], "structure": {"cell": {"a": 12.291, "b": 2.942, "c": 9.311, "beta": 126.2}, "sites": [["Ga", "4i", 0.2435, 0, 0.6434], ["Ga", "4i", 0.461, 0, 0.2774], ["Si", "2a", 0, 0, 0], ["O", "4i", 0.1156, 0, 0.7031], ["O", "4i", 0.1523, 0, 0.2066], ["O", "4i", 0.3544, 0, 0.5367], ["O", "4i", 0.4447, 0, 0.0681]], "relaxed_in": "r²SCAN", "starting_structure": "a calculated one from the Alexandria database"}, "values": {"has_imaginary_modes": false, "highest_frequency_cm-1": 947, "optical_frequencies_at_gamma_cm-1": [108, 144, 150, 154, 178, 180, 206, 225, 230, 243, 247, 293, 310, 334, 335, 346, 346, 366, 391, 401, 438, 507, 530, 578, 583, 603, 611, 645, 659, 685, 687, 689, 758, 781, 868, 870], "highest_longitudinal_frequency_at_gamma_cm-1": 947, "frequencies_at_zone_boundary_cm-1": {"q = (1, 0, 1/2)": [70, 100, 107, 113, 122, 146, 156, 167, 181, 193, 195, 206, 271, 288, 296, 308, 310, 333, 346, 347, 367, 391, 434, 463, 507, 532, 577, 602, 603, 646, 650, 656, 685, 687, 745, 788, 802, 866, 868], "q = (0, 0, 1/2)": [82, 82, 83, 96, 145, 149, 156, 159, 180, 193, 216, 221, 262, 263, 291, 296, 323, 339, 346, 359, 397, 404, 407, 444, 501, 532, 574, 584, 606, 653, 667, 685, 687, 690, 727, 761, 773, 868, 947], "q = (1, 0, 0)": [82, 106, 108, 111, 127, 127, 144, 155, 201, 217, 217, 223, 245, 271, 287, 294, 323, 338, 345, 357, 360, 397, 446, 449, 488, 532, 574, 604, 627, 630, 657, 684, 685, 688, 739, 764, 776, 864, 907], "q = (1/2, 1/2, 0)": [146, 149, 155, 167, 182, 185, 197, 202, 203, 216, 249, 251, 313, 315, 331, 332, 365, 369, 377, 380, 424, 462, 487, 512, 516, 519, 554, 601, 622, 642, 658, 662, 689, 715, 757, 773, 793, 817, 831], "q = (1/2, 1/2, 1/2)": [148, 154, 168, 169, 176, 189, 192, 202, 204, 204, 249, 255, 315, 319, 321, 347, 353, 361, 379, 384, 425, 462, 497, 502, 512, 515, 561, 603, 626, 632, 653, 675, 685, 715, 762, 770, 792, 817, 831]}, "dispersion_cm-1": {"(ζ, 0, 0)": {"ζ = 0": [0, 0, 0, 108, 143, 150, 154, 180, 186, 206, 230, 231, 243, 259, 293, 326, 335, 335, 346, 346, 366, 391, 424, 438, 507, 532, 578, 585, 603, 645, 659, 677, 685, 687, 749, 769, 781, 870, 923], "ζ = 1/2": [61, 68, 103, 107, 128, 135, 146, 167, 176, 212, 214, 229, 271, 275, 285, 311, 321, 335, 347, 347, 362, 394, 432, 447, 497, 532, 575, 597, 604, 650, 655, 676, 685, 687, 745, 770, 778, 866, 916], "ζ = 1": [82, 106, 108, 111, 127, 127, 144, 155, 201, 217, 217, 223, 245, 271, 287, 294, 323, 338, 345, 357, 360, 397, 446, 449, 488, 532, 574, 604, 627, 630, 657, 684, 685, 688, 739, 764, 776, 864, 907]}, "(0, ζ, 0)": {"ζ = 0": [0, 0, 0, 108, 145, 150, 154, 178, 180, 215, 225, 230, 243, 247, 293, 310, 334, 338, 346, 346, 391, 401, 438, 507, 528, 530, 578, 583, 611, 634, 645, 659, 685, 689, 758, 781, 797, 868, 870], "ζ = 1/2": [139, 146, 165, 172, 180, 184, 194, 202, 204, 214, 249, 250, 317, 322, 332, 332, 356, 369, 373, 383, 425, 460, 488, 512, 513, 519, 554, 602, 631, 635, 651, 672, 686, 715, 758, 773, 792, 817, 831], "ζ = 1": [82, 106, 108, 111, 127, 127, 144, 155, 201, 217, 217, 223, 245, 271, 287, 294, 323, 338, 345, 357, 360, 397, 446, 449, 488, 532, 574, 604, 627, 630, 657, 684, 685, 688, 739, 764, 776, 864, 907]}, "(0, 0, ζ)": {"ζ = 0": [0, 0, 0, 108, 143, 150, 154, 178, 180, 206, 230, 237, 243, 251, 293, 311, 335, 346, 346, 366, 391, 393, 402, 438, 507, 531, 578, 587, 603, 645, 659, 685, 685, 687, 730, 764, 781, 870, 945], "ζ = 1/4*": [44, 45, 87, 103, 134, 144, 158, 167, 175, 212, 214, 233, 253, 267, 277, 319, 326, 336, 347, 362, 394, 398, 407, 440, 504, 531, 576, 586, 605, 649, 663, 685, 687, 687, 729, 763, 777, 869, 946], "ζ = 1/2": [82, 82, 83, 96, 145, 149, 156, 159, 180, 193, 216, 221, 262, 263, 291, 296, 323, 339, 346, 359, 397, 404, 407, 444, 501, 532, 574, 584, 606, 653, 667, 685, 687, 690, 727, 761, 773, 868, 947]}}, "density_of_states": {"bin_width_cm-1": 50, "percent_of_modes": [0, 2, 7, 11, 9, 8, 8, 8, 5, 5, 6, 3, 6, 8, 4, 6, 2, 2, 0]}, "mean_frequency_cm-1": 428, "mean_frequency_by_element_cm-1": {"Ga": 253, "Si": 455, "O": 513}, "debye_temperature_of_the_mean_frequency_K": 822, "widest_gap_cm-1": 10, "branch_groups": [{"branches": 37, "range_cm-1": [0, 807], "kinetic_energy_percent": {"O": 60, "Ga": 32}}, {"branches": 2, "range_cm-1": [817, 947], "kinetic_energy_percent": {"O": 83, "Si": 15}}], "zero_point_energy_meV_per_atom": 79.7, "vibrational_free_energy_meV_per_atom": {"50 K": 80, "100 K": 79, "200 K": 72, "298 K": 60, "600 K": -13, "1000 K": -162}, "vibrational_entropy_J_per_K_mol_atoms": {"50 K": 0.5, "100 K": 3.0, "200 K": 9.4, "298 K": 15.5, "600 K": 29.7, "1000 K": 41.6}, "isochoric_heat_capacity_J_per_K_mol_atoms": {"50 K": 1.6, "100 K": 5.9, "200 K": 13.0, "298 K": 17.4, "600 K": 22.4, "1000 K": 24.0}, "isochoric_specific_heat_at_298_K_J_per_g_K": 0.52, "mean_on_site_force_constant_N_per_m": {"Ga": 349, "Si": 415, "O": 290}, "rms_displacement_along_one_axis_at_298_K_Å": {"Ga": 0.06, "Si": 0.062, "O": 0.072}, "rms_displacement_along_one_axis_at_0_K_Å": {"Ga": 0.035, "Si": 0.042, "O": 0.052}, "rms_displacement_by_axis_at_298_K_Å": {"Ga": {"a": 0.064, "b": 0.055, "c": 0.062}, "Si": {"a": 0.071, "b": 0.06, "c": 0.065}, "O": {"a": 0.074, "b": 0.065, "c": 0.075}}}, "ground_state": {"method": "r²SCAN", "program": "dft", "energy_above_hull_meV_per_atom": 65, "magnetic_order": "none"}, "notes_on_the_results": {"notes": ["The zone's boundary is listed only where a wave doubles the cell. The softest mode there has 69% of its kinetic energy on Ga and 23% on O."]}, "run_times": {"this_property": ["r²SCAN single point (13 atoms, 192 k-points): 12 s on 4 vCPUs (AMD EPYC).", "r²SCAN single point, 238 runs: from 8 s (13 atoms, 192 k-points) to 74 s (52 atoms, 48 k-points) on 16 vCPUs (AMD EPYC), summing to 2.0 h.", "r²SCAN DFPT permittivity and Born charges with their ground state (13 atoms, 81 k-points, further k-points of its own for the field's response): 27 s on 16 vCPUs (AMD EPYC).", "phonopy, phonon spectrum and thermal properties from given force constants (13 atoms): 19 s on 4 vCPUs (Intel Xeon).", "phonopy, phonon density of states from given force constants (13 atoms): 9 s on 4 vCPUs (Intel Xeon).", "phonopy, phonon dispersion from given force constants (13 atoms): 1 s on 4 vCPUs (Intel Xeon).", "Together these used 31 vCPU-hours."]}}